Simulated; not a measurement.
{"formula": "Ti6Co2Ni", "space_group": "Fmmm", "property": "magnetic ground state among collinear orders", "method": {"name": "r²SCAN", "program": "dft", "known_error": "On metals of V to Ni other than oxides and halides in our tests, it told rightly whether a magnet has a net moment or is an antiferromagnet in 82 of 96, made strong magnets' net moments 14% too large on average, and gave moments to 13 of 22 that have no magnetic order. Its competing phases and elements may have used any of our builds. Put on one zero, their energies agreed within 0.13 meV per atom in nine of ten, but about one magnetic run in fifty ended in another state."}, "notes": ["The moments are spins alone, and a site's is that within a sphere whose radius is about 0.4 of its atom's shortest bond.", "A label such as Ti1 counts that element's sites, in the structure's order.", "The polarisation is averaged over about 0.1 eV.", "Moments that are too large can reverse the polarisation's sign, as they do in iron.", "r²SCAN puts the magnetic metals Cr, Fe and Co too low in energy beside many of their compounds, so one that has been made can seem unstable, most of all where that element is among its competing phases.", "In our tests r²SCAN made most magnetic metals' net moments too large, a few by over half. A weak moment can be several times too large, and even a large one may not be real."], "caution": "Some of these results are doubtful; see the notes after them.", "structure": {"cell": {"a": 4.231, "b": 9.684, "c": 12.696}, "sites": [["Ti", "8h", 0, 0.3432, 0], ["Ti", "16m", 0, 0.1558, 0.1678], ["Co", "8i", 0, 0, 0.3345], ["Ni", "4a", 0, 0, 0]], "relaxed_in": "r²SCAN", "starting_structure": "a guess, made by putting other elements into another crystal's structure, and relaxing or resizing it with learned potentials"}, "values": {"magnetic_order": "ferromagnetic", "kind_of_order_is_decided_in_this_method": true, "net_moment_μB_per_formula_unit": 1.56, "magnetisation_T": 0.14, "site_moments_μB": {"Ti1": -0.07, "Ti2": -0.13, "Co": 1.27, "Ni": 0.37}, "spin_polarisation_at_fermi_level_percent": 21, "list_of_orders": [{"order": "parallel spins", "energy_meV_per_magnetic_atom": 0}, {"order": "spins opposed in none of the Co–Co pairs at 3.01 Å, none at 4.20 Å and all at 5.29 Å", "energy_meV_per_magnetic_atom": 12.9}, {"order": "spins opposed in none of the Co–Co pairs at 3.01 Å, all at 4.20 Å and all at 5.29 Å", "energy_meV_per_magnetic_atom": 44}, {"order": "spins opposed in half of the Co–Co pairs at 3.01 Å, all at 4.20 Å and half at 5.29 Å", "energy_meV_per_magnetic_atom": 44}, {"order": "spins opposed in all of the Co–Co pairs at 3.01 Å, none at 4.20 Å and 2/3 at 5.29 Å", "energy_meV_per_magnetic_atom": 70}]}, "ground_state": {"method": "r²SCAN", "program": "dft", "energy_above_hull_meV_per_atom": 17}, "notes_on_the_results": {"notes": ["By their coarse meshes of k-points, the list's energies can be several meV off.", "This is the lowest state found from 13 collinear starts. The list's distances and energies, per Co, are from rougher runs with fewer k-points, on the structure relaxed from parallel spins. With the two compared states relaxed and with the full k-points, the best other state lies 13.5 meV per Co higher. The list leaves out further states, from +48 up."]}}